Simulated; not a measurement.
{"formula": "SeF", "space_group": "P1", "property": "large polarons", "method": {"name": "r²SCAN+rVV10, by Fröhlich's model and Feynman's solution of it, from the band masses, the Born charges and the vibrations at Γ, with the response to a field in r²SCAN", "program": "dft", "known_error": "In our tests on six simple semiconductors and halides, the electrons' coupling lay within 20% of the value that follows from measurements in five (listed by Devreese, arXiv:cond-mat/0004497) and was half of it in CuCl (whose measured phonon we took from memory), and holes, edges of d or f bands and compounds of Pb, Bi or Po weren't tested."}, "notes": ["Spin–orbit coupling is left out. Where an edge is made of the levels of Se, other than s levels, it can change that carrier's mass severalfold, and the other values change with the mass.", "Masses are in electron masses, at the polar phonons' energy from each band edge, and α is the Fröhlich coupling. The model leaves out short-range forces, which can trap a carrier whatever its α.", "Here k is in the reciprocal vectors of the cell that is given.", "The remaining notes are on the crystal's structure and ground state.", "The gap of a halide in r²SCAN+rVV10 is typically 25 to 35% too narrow, by our tests."], "caution": "Some of these results are doubtful; see the notes after them.", "structure": {"cell": {"a": 4.874, "b": 4.861, "c": 7.541, "alpha": 100.57, "beta": 103.21, "gamma": 105.19}, "sites": [["Se", "1a", 0, 0, 0], ["Se", "1a", 0.0069, 0.6572, 0.6195], ["Se", "1a", 0.3664, 0.8581, 0.189], ["Se", "1a", 0.5623, 0.6185, -0.0212], ["F", "1a", 0.131, 0.9684, 0.5235], ["F", "1a", 0.6583, 0.6945, 0.5509], ["F", "1a", 0.8182, 0.3326, 0.6877], ["F", "1a", 0.9585, 0.4286, 0.4031]], "relaxed_in": "r²SCAN+rVV10", "starting_structure": "a calculated one from the Alexandria database"}, "values": {"electron_frohlich_coupling": null, "electron_polaron_binding_meV": null, "electron_polaron_mass_m_e": null, "hole_frohlich_coupling": null, "hole_polaron_binding_meV": null, "hole_polaron_mass_m_e": null, "mean_longitudinal_polar_phonon_meV": null}, "ground_state": {"method": "r²SCAN+rVV10", "program": "dft", "energy_above_hull_meV_per_atom": 40, "magnetic_order": "none"}, "notes_on_the_results": {"notes": ["A polar vibration is so soft that the coupling depends on small errors in the forces. The lowest polar one lies at 30 cm⁻¹, and its kinetic energy is 74% Se and 26% F. Adding (2.5 meV)² to the square of each vibration's energy changes the coupling by more than our limit of 8%.", "ε∞ is 4.55 and ε₀ is 5.89, and 1/ε∞ − 1/ε₀, as a mean over directions, is 0.0555. The longitudinal polar modes that screen most lie between 7 and 83 meV. One mean stands for them only roughly. Of all this, only ε∞ counts as a value.", "Electrons, at the zone-boundary point k = (0.5, 0, −0.5): the conductivity mass is 0.41, and α uses ⟨√m⟩² = 0.61. Summed over the polar modes, α is 1.10, and with a mean phonon of 33 meV the length √(ħ/2mω) is 13.8 Å. The polaron is bound by 36.2 meV, and its mass is 0.54. With the band's anisotropy, the coupling is taken to add to the polaron's mass as α = 1.58 would in a round band. By direction and band, the masses run from about 0.17 to 6.6 or more, so one mass stands for them only roughly. At 0.44 Å⁻¹ from this edge the band is still within 0.03 eV of it, where even the heaviest fitted mass would put it 0.11 eV away. So the band is flatter along that way than the model takes it to be, or has another valley there, and these carriers' values are rough. None of these numbers for the electrons counts as a value, since they rest on that soft vibration.", "Holes, at a point near k = (0.37, 0.38, −0.57): the conductivity mass is 1.2, and α uses ⟨√m⟩² = 1.5. Summed over the polar modes, α is 1.72, and with a mean phonon of 32 meV the length √(ħ/2mω) is 8.9 Å. The polaron is bound by 57.0 meV, and its mass is 1.8. With the band's anisotropy, the coupling is taken to add to the polaron's mass as α = 2.02 would in a round band. By direction and band, the masses run from about 0.67 to 7.6 or more, so one mass stands for them only roughly. None of these numbers for the holes counts as a value, since they rest on that soft vibration.", "With so narrow a calculated gap, ε∞ and a light band's mass can be far off, and the polarons' values with them.", "The remaining notes are on the crystal's structure and ground state.", "Another structure of this formula, one from Alexandria in space group P1 too but with its atoms arranged differently, lies 7 meV per atom below the crystal."]}, "run_times": {"this_property": ["r²SCAN+rVV10 finite-difference Γ-point phonons with their ground state (8 atoms, 160 k-points): 4.5 min on 16 vCPUs (Intel Xeon).", "r²SCAN DFPT permittivity and Born charges with their ground state (8 atoms, 160 k-points, further k-points of its own for the field's response): 99 s on 16 vCPUs (Intel Xeon).", "r²SCAN+rVV10 single point with band energies, 2 runs (8 atoms, 75 k-points): 14 s (bands at 393 k-points) and 15 s (bands at 189 k-points) on 16 vCPUs (Intel Xeon).", "r²SCAN+rVV10 single point with band energies (8 atoms, 75 k-points, bands at 1 k-point): 17 s on 4 vCPUs (Intel Xeon).", "Together these used 1.8 vCPU-hours."]}}